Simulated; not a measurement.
{"formula": "RbY(TeO3)2", "space_group": "Pnma", "property": "relaxed structure and ground state", "method": {"name": "rev-vdW-DF2", "program": "VASP 6.6.1", "in_general": "The crystal is relaxed with density functional theory in VASP, a plane-wave PAW code, using rev-vdW-DF2, a nonlocal van der Waals functional, with spin. DFT starts from a learned potential's guess (PET-MAD or PET-OMat) where that lies near the starting structure, and from the starting structure too where the guess goes far. A few collinear magnetic orders are tried wherever a moment survives, and the relaxation keeps the starting symmetry unless such an order lowers it. All this is at 0 K, for perfectly ordered crystals, without zero-point energy, spin–orbit coupling or a Hubbard U. VASP gives the energies, forces and stresses, and our own optimiser moves the atoms and the cell, with the stress corrected for the finite cutoff."}, "values": {"volume_Å3_per_atom": 17.65, "density_g_per_cm3": 4.94, "formation_energy_eV_per_atom": -2.002, "band_gap_eV": 2.92, "least_direct_gap_eV": 2.92, "magnetic_order": "none"}, "structure": {"cell": {"a": 13.633, "b": 6.118, "c": 8.467}, "sites": [["Rb", "4c", 0.1404, 0.25, 0.0135], ["Y", "4c", 0.4126, 0.25, 0.778], ["Te", "4c", 0.1913, 0.25, 0.5004], ["Te", "4c", 0.4171, 0.25, 0.2191], ["O", "4c", 0.3283, 0.25, 0.5452], ["O", "4c", 0.4808, 0.25, 0.0201], ["O", "8d", 0.0148, 0.5122, 0.8084], ["O", "8d", 0.1953, 0.0132, 0.3576]], "relaxed_in": "rev-vdW-DF2", "starting_structure": "a measured one from the Crystallography Open Database", "before_relaxation": {"space_group": "Pnma", "cell": {"a": 13.728, "b": 6.041, "c": 8.632}, "sites": [["Rb", "4c", 0.1349, 0.25, 0.0065], ["Y", "4c", 0.4079, 0.25, 0.7876], ["Te", "4c", 0.1952, 0.25, 0.5048], ["Te", "4c", 0.4224, 0.25, 0.2177], ["O", "4c", 0.3275, 0.25, 0.5574], ["O", "4c", 0.4779, 0.25, 0.0215], ["O", "8d", 0.0092, 0.5141, 0.8013], ["O", "8d", 0.1981, 0.0138, 0.3682]]}}, "measured": ["Measured at 298 K: a = 13.728 Å, b = 6.041 Å and c = 8.632 Å (Kim et al., Inorganic Chemistry, 2014; COD 4341955). The relaxed volume is 1.4% smaller. In the measured cell, the relaxed fractional coordinates put every atom within 0.11 Å of its measured place."], "notes_on_the_results": {"notes": ["Relaxed RbY(TeO₃)₂: space group Pnma, 40 atoms in the primitive cell, 17.65 Å³ per atom, 4.94 g/cm³", "Neighbours: Rb has 10 O at 2.92 to 3.34 Å. Y has 6 O (3 at 2.25 and 3 at 2.28 Å) [YO₆ octahedron, angles 86 to 92°]. Te1 and Te2 have 3 O at 1.88 to 1.91 Å [TeO₃ trigonal pyramid]. O1 and O3 have 1 Te at 1.88 to 1.91 Å, 1 Y at 2.25 to 2.28 Å and 2 Rb at 2.92 to 3.10 Å. O2 has 1 Te at 1.90 Å and 1 Y at 2.25 Å. O4 has 1 Te at 1.89 Å, 1 Y at 2.28 Å and 2 Rb at 3.06 and 3.34 Å. The shortest Rb–Y distance is 3.86 Å.", "Formation energy: −2.002 eV per atom, from bcc Rb (space group Im-3m), hcp Y (space group P6_3/mmc), trigonal Te (space group P3_121) and O₂ molecules.", "Magnetism: no moments survive from a start with parallel spins.", "Band gap (rev-vdW-DF2): 2.92 eV, direct, at Γ."]}, "run_times": {"this_calculation": ["The learned potential PET-MAD, first guess at the structure, which DFT may not use (40 atoms): 11 s on 4 vCPUs (Intel Xeon).", "VASP, rev-vdW-DF2 single point, 2 runs (40 atoms): 3.4 min (8 k-points, spin-polarised, light settings) and 27 min (36 k-points) on 32 vCPUs.", "The learned potential PET-OMat, finite-difference Hessian to precondition DFT's relaxation (40 atoms): 10 s on 4 vCPUs (Intel Xeon).", "VASP, rev-vdW-DF2 relaxation (40 atoms, 8 k-points, 12 steps): 50 min on 32 vCPUs (Intel Xeon).", "VASP, rev-vdW-DF2 single point with band energies (40 atoms, 18 k-points, bands at 87 k-points): 29 min on 32 vCPUs (Intel Xeon).", "Together these used 58 vCPU-hours."]}}